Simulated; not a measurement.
{"formula": "K2Ca(CO3)2", "space_group": "R-3m", "property": "the elastic constants, and the bulk, shear and Young's moduli", "method": {"name": "small strains, starting from the crystal as relaxed in revPBE", "program": "our DFT code", "run_in": "revPBE", "as_run": ["Our DFT code strained the relaxed crystal, in revPBE."], "by_quantity": ["bulk modulus: revPBE, Hill's mean"], "in_general": "The cell is strained slightly along each independent direction, its atoms are relaxed, and the elastic constants are read from the stresses, in the ground state's own method and magnetic order. The moduli are Hill's means for a dense polycrystal at 0 K. They say how a perfect crystal gives at first, and nothing of when it yields or breaks. Our DFT code, VASP or ABINIT gives the forces and stresses, and our own scripts fit the constants to them. Outside our DFT code they also relax the atoms, and they correct VASP's stress for its cutoff."}, "notes": ["Our DFT code strained the relaxed crystal, in revPBE."], "caution": "Some of these results are doubtful; see the notes after them.", "structure": {"cell": {"a": 5.505, "c": 19.372}, "sites": [["K", "6c", 0, 0, 0.2146], ["Ca", "3a", 0, 0, 0], ["C", "6c", 0, 0, 0.4081], ["O", "18h", 0.1366, 0.8634, 0.5913]], "relaxed_in": "revPBE", "starting_structure": "a measured one from the Crystallography Open Database"}, "values": {"bulk_modulus_in_GPa": 27, "shear_modulus_in_GPa": 17, "Young's_modulus_in_GPa": 42}, "notes_on_the_results": {"notes": ["Elastic constants in GPa (atoms relaxed under strains of about 1%, x along a and y in the plane of a and b): C₁₁ = 87.5, C₁₂ = 22.2, C₁₃ = 9.5, C₃₃ = 28.5, C₄₄ = 9.2, C₁₄ = −7.6.", "A polycrystal, by Hill's mean: bulk modulus 27.3 GPa, shear modulus 16.7 GPa, Young's modulus 41.5 GPa, Poisson's ratio 0.25. The crystal is so anisotropic that the mean is only a rough guide, since Reuss's and Voigt's bounds put the bulk modulus between 22.9 and 31.8 GPa and the shear modulus between 12.3 and 21.1 GPa."]}, "run_times": {"this_calculation": ["Our DFT code, revPBE relaxation in a fixed cell for the elastic constants, 5 runs (11 atoms, 128 k-points): from 3 s (1 step) to 14 s (7 steps) on 4 vCPUs (AMD EPYC), summing to 50 s."]}}